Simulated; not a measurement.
{"formula": "Pd12Au3Ge", "space_group": "P4/mmm", "property": "relaxed structure and formation energy", "method": {"name": "r²SCAN", "program": "dft", "known_error": "On alloys and other crystals with few anions or none in our tests, it missed measured formation enthalpies by 0.05 eV per atom and volumes by 1.5% on average. Its competing phases and elements may have used any of our builds. Put on one zero, their energies agreed within 0.13 meV per atom in nine of ten, but about one magnetic run in fifty ended in another state."}, "notes": ["A learned potential took the relaxation's first steps, and DFT finished it. No distortion of lower symmetry was looked for, except any that an order of spins or orbitals brings, so the crystal may be unstable against one.", "The values with spin–orbit coupling rest on a further run, with no atom moved and the spins started along c. All the others leave it out.", "The hull is built from a list of measured and predicted phases of these elements, in the same method. Most of those were relaxed by a learned potential and then loosely by DFT, which in a few left the potential's cell as it was.", "In our tests the cohesive energies of 22 transition metals missed by 0.4 eV per atom on average, and a compound carries its elements' errors in proportion.", "The states at the Fermi level are averaged over about 0.1 eV.", "A label such as Pd1 counts that element's sites, in the structure's order.", "The formation energy is relative to fcc Pd (ferromagnetic in r²SCAN, unlike the real metal; the moments lower that metal by about 10 meV per Pd atom), fcc Au and diamond Ge.", "Our list of phases has no other structure of this formula, so none was compared."], "caution": "Some of these results are doubtful; see the notes after them.", "values": {"formation_energy_eV_per_atom": -0.131, "energy_above_hull_meV_per_atom": 27, "cohesive_energy_eV_per_atom": 4.09, "band_gap_eV": 0.0, "states_at_fermi_level_per_eV_per_atom": 0.96, "unenhanced_sommerfeld_coefficient_mJ_per_K2_per_mol_of_atoms": 2.27, "density_g_per_cm3": 13.13, "volume_Å3_per_atom": 15.34, "magnetic_order": "ferromagnetic", "kind_of_order_is_decided_in_this_method": false, "net_moment_μB_per_formula_unit": 0.44, "formation_energy_with_spin_orbit_eV_per_atom": -0.137, "band_gap_with_spin_orbit_eV": 0.0, "dimensions_of_bonding": 3, "is_polar": false, "nearest_neighbours_Å": {"Pd–Ge": 2.69, "Pd–Pd": 2.69, "Pd–Au": 2.8}, "neighbours": {"Pd1, Pd3 and Pd4": "8 Pd at 2.80 to 2.82 Å and 4 Au at 2.80 to 2.82 Å [cuboctahedron]", "Pd2": "8 Pd at 2.69 Å and 4 Ge at 2.82 Å [cuboctahedron]", "Pd5": "8 Pd (2 at 2.69, 2 at 2.81 and 4 at 2.82 Å), 2 Ge at 2.69 Å and 2 Au at 2.81 Å [cuboctahedron]", "Au1 and Au2": "12 Pd at 2.80 to 2.82 Å [cuboctahedron]", "Ge": "12 Pd (8 at 2.69 and 4 at 2.82 Å) [cuboctahedron]"}, "shortest_distances_of_other_pairs_Å": {"Au–Ge": 3.78, "Au–Au": 3.92, "Ge–Ge": 3.99}, "lowest_mixture_of_other_formulas": [{"formula": "Pd3Au", "space_group": "Pm-3m", "share_of_atoms": 0.5, "formation_energy_eV_per_atom": -0.055, "structure_is_from": "the Materials Project"}, {"formula": "Pd5Ge", "space_group": "C2/m", "share_of_atoms": 0.375, "formation_energy_eV_per_atom": -0.31, "structure_is_from": "the Materials Project"}, {"formula": "PdAu", "space_group": "I4_1/amd", "share_of_atoms": 0.125, "formation_energy_eV_per_atom": -0.111, "structure_is_from": "our own calculations"}], "energy_above_that_mixture_meV_per_atom": 27}, "structure": {"cell": {"a": 3.992, "c": 15.402}, "sites": [["Pd", "1a", 0, 0, 0], ["Pd", "1b", 0, 0, 0.5], ["Pd", "2g", 0, 0, 0.2543], ["Pd", "4i", 0, 0.5, 0.1272], ["Pd", "4i", 0, 0.5, 0.3832], ["Au", "1c", 0.5, 0.5, 0], ["Au", "2h", 0.5, 0.5, 0.2545], ["Ge", "1d", 0.5, 0.5, 0.5]], "relaxed_in": "r²SCAN", "before_relaxation": {"source": "a calculated one from the Alexandria database", "space_group": "P4/mmm", "cell": {"a": 4.006, "c": 15.753}, "sites": [["Pd", "1a", 0, 0, 0], ["Pd", "1b", 0, 0, 0.5], ["Pd", "2g", 0, 0, 0.254], ["Pd", "4i", 0, 0.5, 0.127], ["Pd", "4i", 0, 0.5, 0.3825], ["Au", "1c", 0.5, 0.5, 0], ["Au", "2h", 0.5, 0.5, 0.254], ["Ge", "1d", 0.5, 0.5, 0.5]]}}, "notes_on_the_results": {"notes": ["The relaxed crystal is itself among the listed phases, one from Alexandria.", "The magnetic order is undecided, since a rougher run with opposed spins, which are slight within the atomic spheres, ended near or below parallel spins and wasn't followed up. DFT often gives a metal weak moments that the real one lacks, so this one's may not be real.", "Its states at the Fermi level have no value with spin–orbit coupling, since the ground state and the further runs with it and without it don't all have the same net moment, which may or may not be the coupling's doing."]}, "run_times": {"relaxation_and_ground_state": ["The learned potential PET-MAD, first guess at the structure, which DFT may not use (16 atoms): 14 s on 4 vCPUs (AMD EPYC).", "r²SCAN single point, 3 runs (16 atoms): from 19 s (32 k-points, spin-polarised) to 46 s (196 k-points, spin-polarised, light settings) on 4 vCPUs (Intel Xeon), summing to 89 s.", "r²SCAN single point, 11 runs (spin-polarised): from 13 s (16 atoms, 256 k-points, light settings) to 2.4 min (32 atoms, 128 k-points, light settings) on 16 vCPUs, summing to 7.9 min.", "r²SCAN relaxation, 3 runs (16 atoms, spin-polarised): from 25 s (196 k-points, 5 steps) to 96 s (864 k-points, 4 steps) on 16 vCPUs, summing to 2.5 min.", "r²SCAN single point with band energies (16 atoms, 864 k-points, bands at 111 k-points, spin-polarised): 58 s on 16 vCPUs (AMD EPYC).", "r²SCAN single point with density of states (16 atoms, 98 k-points, 784-point k-mesh for the density of states, spin-polarised): 23 s on 16 vCPUs (AMD EPYC).", "r²SCAN+SOC single point with density of states (16 atoms, 98 k-points, 784-point k-mesh for the density of states): 1.8 min on 16 vCPUs (Intel Xeon).", "Together these used 3.7 vCPU-hours."]}}